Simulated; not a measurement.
{"material": "amorphous HfAl₂O₅", "defect": "interstitial Cu", "method": "These results are calculated by density functional theory, in the hybrid HSE06 unless a key names another functional. The film is modelled by 6 periodic cells, with no surface, which were chosen from 8 for a low energy and a wide gap. First the learned potential PET-MAD-S 1.6 quenched them from the melt at about 70 K/ps, with springs to keep hot anions from pairing. r²SCAN then aged each by keeping whichever of over 100 local disturbances lowered it, and r²SCAN+rVV10 relaxed it to zero stress. Plain r²SCAN then relaxed its atoms once more. Each site is a random hollow of a cell. The film only relaxes about the defect, and isn't melted or annealed with it, so an impurity that was there during growth may be bonded otherwise. The search can move the defect by a bond or more, and to another place at each charge. Our plane-wave PAW DFT code relaxed each charge at fixed volume and spin, first in r²SCAN (500 eV) from distorted starts and from the neighbouring charges' structures, and then in HSE06 (450 eV) from the best of those, at the k-point (¼, ¼, ¼), with Γ too for the band edges. Spin–orbit coupling and zero-point motion are left out. Charged cells have Kumagai and Oba's correction, and vertical levels that of Gake et al., both in our own code, with the film's dielectric constants from perturbation theory in r²SCAN, at Γ in one to three of its cells.", "known_error": "In our tests, mostly on vacancies, H and main-group guests in oxides and nitrides, a site's thermodynamic level in HSE06 moved by 0.05 eV in VASP at the same structures (root mean square), by 0.2 in a cell four times as large, and by 0.2 with 60% more starts, which moved a mean of six sites by 0.1. Most hardly moved, and a few by 1 eV or more. Those starts moved HSE06's vertical levels by 0.4 eV, and formation energies in both HSE06 and r²SCAN by 0.2, apart from two sites in Si₃N₄. Where we compared them, HSE06's gaps of such cells lay from about 1.5 eV under measured ones (SiO₂ and AlN) to about 1 over (Nb₂O₅), so whether a level near an edge is in a real film's gap isn't settled.", "check_against_measurements": "In HSE06, eleven vertical levels in amorphous oxides were 0.9 eV from measured absorption, photoemission and detrapping energies (root mean square), which misses our bar of 0.6, though an absorption also has the attraction that these leave out. The error in a change was 1.2 eV, against 2.1 for predicting none. HSE06's thermodynamic levels in two silicate glasses failed against redox potentials in melts: under 80% of pairs were in order, and changes were worse than predicting none. A melt compensates each charge and these cells don't, and the errors follow the defect's charge, by about 1 eV for each unit.", "warnings": [], "definitions": "A level is the Fermi level at which two relaxed charges are equal in energy, whatever barrier lies between them. A vertical level keeps the atoms of its first charge, and has no attraction between electron and hole. Each method's edges are its own highest filled and lowest empty levels of the same cell with nothing added. They can be tail states, and they and the film's own traps can lie on the miscoordinated atoms that a fast quench leaves. U is the level at which a charge gains an electron less that at which it loses one. It is given only at sites where every carrier is on or beside the defect, and the spin on the Cu changes in both steps with no bond between anions made or broken, so its mean needn't be the difference of the mean levels. A carrier counts as spread if under about half of it lies in a sphere of 15 atoms' volume. So small a cell can't hold a shallow, hydrogen-like state. A state with no unpaired electron is spin-restricted. Each method has its own state of each charge, which is the lowest that it found, except that one with a spread carrier has to be 0.7 eV lower to count, and one with a carrier trapped elsewhere 0.5 eV. Charges that weren't tried can be lower, as the film itself can trap further carriers. A bond is any contact within 0.45 Å of the covalent radii's sum that no third atom bridges at over 80°. Formation energies have the Fermi level at the method's own valence edge, and exchange atoms with fcc Cu. They leave out what the glass itself gained, where undoing the defect shows a gain. If the Cu held all the change, its formal valence would be the charge. An atom's spin or share is that in its Voronoi cell.", "charges_tried": ["+3", "+2", "+1", "0", "−1"], "site": "6 of 6", "place_angstrom": [7.01, 3.21, 3.94], "the_host_cells_atoms_by_number_of_bonds_in_r2scan": {"Al": {"4": 12, "5": 16}, "Hf": {"5": 1, "6": 6, "7": 6, "8": 1}, "O": {"2": 1, "3": 59, "4": 10}}, "structure_before_relaxing_made_from_the_r2scan_host": {"lattice_angstrom": [[10.791, 0.1, -0.042], [0.098, 10.955, 0.252], [-0.041, 0.252, 10.757]], "positions_angstrom": {"Al1": [6.26, 1.24, 0.0], "Al2": [2.2, 8.17, 2.0], "Al3": [8.25, 2.68, 8.55], "Al4": [1.73, 4.39, 8.65], "Al5": [5.03, 7.85, 1.93], "Al6": [6.22, 3.87, 6.17], "Al7": [8.32, 8.06, 10.44], "Al8": [5.21, 2.36, 2.54], "Al9": [2.79, 6.66, 9.93], "Al10": [5.79, 10.55, 2.61], "Al11": [7.37, 8.32, 4.0], "Al12": [9.44, 3.88, 0.47], "Al13": [7.8, 1.38, 5.52], "Al14": [8.97, 5.98, 2.09], "Al15": [10.79, 7.15, 8.44], "Al16": [3.87, 10.4, 11.01], "Al17": [1.21, 5.73, 1.28], "Al18": [8.58, 11.52, 2.58], "Al19": [5.78, 8.23, 9.68], "Al20": [8.44, 5.61, 4.8], "Al21": [10.71, 4.69, 6.47], "Al22": [3.26, 4.06, 3.18], "Al23": [4.01, 8.1, 4.74], "Al24": [6.09, 8.08, 6.47], "Al25": [4.8, 5.66, 8.22], "Al26": [1.66, 9.48, 9.8], "Al27": [0.92, 7.46, 5.62], "Al28": [5.47, 5.59, 3.84], "Hf29": [10.23, 8.89, 2.64], "Hf30": [9.37, 9.44, 5.95], "Hf31": [7.17, 10.64, 8.34], "Hf32": [10.33, 0.57, 7.71], "Hf33": [10.05, 2.88, 3.55], "Hf34": [2.32, 0.38, 2.7], "Hf35": [3.43, 1.25, 8.37], "Hf36": [2.83, 5.14, 5.9], "Hf37": [5.97, 4.76, 0.58], "Hf38": [10.67, 1.09, 0.13], "Hf39": [4.91, 0.54, 5.57], "Hf40": [1.71, 1.91, 5.59], "Hf41": [2.41, 3.09, 0.57], "Hf42": [7.77, 5.65, 8.47], "O43": [0.86, 5.72, 5.5], "O44": [2.72, 6.77, 0.94], "O45": [7.21, 1.45, 9.35], "O46": [5.57, 7.2, 4.8], "O47": [9.09, 5.53, 6.43], "O48": [10.81, 8.14, 6.98], "O49": [5.6, 0.9, 3.52], "O50": [2.68, 7.49, 5.71], "O51": [5.9, 4.79, 9.34], "O52": [7.29, 10.73, 6.12], "O53": [8.58, 4.13, 9.64], "O54": [1.34, 9.62, 2.91], "O55": [8.56, 1.6, 7.09], "O56": [5.67, 6.25, 2.12], "O57": [6.11, 2.66, 1.03], "O58": [10.48, 11.08, 5.95], "O59": [9.45, 4.78, 3.56], "O60": [13.15, 9.38, 0.61], "O61": [-0.23, 8.3, 4.61], "O62": [5.24, 0.49, 7.6], "O63": [3.12, 10.33, 9.27], "O64": [6.23, 6.52, 7.42], "O65": [3.43, 2.3, 2.33], "O66": [1.74, 5.21, 10.32], "O67": [4.63, 0.95, 10.21], "O68": [6.18, 8.89, 2.85], "O69": [10.48, 3.11, 5.49], "O70": [4.88, 9.38, 5.66], "O71": [2.99, 0.43, 4.6], "O72": [7.94, 4.74, 1.31], "O73": [0.72, 7.22, 2.28], "O74": [6.04, 8.93, 8.05], "O75": [3.65, 8.19, 3.02], "O76": [0.9, 1.64, 3.52], "O77": [6.84, 4.92, 4.86], "O78": [8.54, 1.55, 3.9], "O79": [2.66, 2.94, 9.29], "O80": [6.27, 2.23, 5.59], "O81": [9.27, 2.2, 1.54], "O82": [0.21, 5.32, 8.19], "O83": [8.55, 9.76, 3.69], "O84": [9.18, 7.19, 9.13], "O85": [7.08, 11.22, 1.61], "O86": [5.12, 3.91, 3.25], "O87": [10.29, 5.37, 1.04], "O88": [3.62, 1.88, 6.47], "O89": [7.38, 3.86, 7.48], "O90": [9.89, 10.69, 1.68], "O91": [5.02, 8.71, 0.38], "O92": [1.57, 3.71, 6.96], "O93": [3.66, 5.63, 4.08], "O94": [1.4, 7.78, 9.37], "O95": [8.26, 6.88, 3.54], "O96": [2.59, 3.49, 4.71], "O97": [9.1, 9.95, 7.92], "O98": [0.3, 10.55, 9.79], "O99": [7.71, 8.2, 5.74], "O100": [4.42, 7.06, 9.39], "O101": [9.05, 7.74, 1.29], "O102": [0.27, 3.23, 10.95], "O103": [1.8, 1.01, 0.75], "O104": [1.81, 4.34, 2.19], "O105": [6.94, 6.92, 10.24], "O106": [2.96, 5.63, 8.12], "O107": [7.37, 9.47, 10.03], "O108": [9.83, 1.94, 9.12], "O109": [1.49, 0.99, 7.46], "O110": [4.17, 10.64, 2.01], "O111": [4.07, 4.28, 0.65], "O112": [4.7, 4.6, 6.67], "Cu113": [7.01, 3.21, 3.94]}}, "gap_in_hse06_ev": 5.51, "gap_in_r2scan_ev": 4.44, "levels": [{"charges": "+3/+2", "above_valence_edge_in_hse06_ev": 0.06, "below_conduction_edge_in_hse06_ev": 5.45, "above_valence_edge_in_r2scan_ev": -1.04, "notes_on_hse06": ["Here a carrier lies mainly on the film's atoms beyond the defect's first neighbours at charge +3, in a trap that the film has anyway or that the defect made."]}, {"charges": "+2/+1", "above_valence_edge_in_hse06_ev": 1.89, "below_conduction_edge_in_hse06_ev": 3.62, "above_valence_edge_in_r2scan_ev": 1.11}, {"charges": "+1/0", "above_valence_edge_in_hse06_ev": 4.64, "below_conduction_edge_in_hse06_ev": 0.87, "above_valence_edge_in_r2scan_ev": 3.73}, {"charges": "0/−1", "above_valence_edge_in_hse06_ev": 4.6, "below_conduction_edge_in_hse06_ev": 0.91, "above_valence_edge_in_r2scan_ev": 3.69}, {"charges": "+1/−1", "above_valence_edge_in_hse06_ev": 4.62, "below_conduction_edge_in_hse06_ev": 0.89, "above_valence_edge_in_r2scan_ev": 3.71}], "vertical_levels": [{"from_charge": "+2", "to_charge": "+1", "above_valence_edge_in_hse06_ev": 3.34, "below_conduction_edge_in_hse06_ev": 2.17}, {"from_charge": "+1", "to_charge": "+2", "above_valence_edge_in_hse06_ev": 0.47, "below_conduction_edge_in_hse06_ev": 5.04}, {"from_charge": "−1", "to_charge": "0", "above_valence_edge_in_hse06_ev": 2.9, "below_conduction_edge_in_hse06_ev": 2.61}], "u_by_charge_in_hse06_ev": {"+1": 2.74, "0": -0.04}, "states_in_hse06": [{"charge": "+3", "unpaired_electrons": 2, "carriers": "some trapped elsewhere in the film", "lowest_of_the_charges_tried_at_fermi_levels": "below 0.06 eV", "formation_energy_in_r2scan_ev": -0.65, "correction_included_in_hse06_ev": 1.68, "bonds_of_the_added_Cu": "O at 1.89, O at 1.93, O at 2.02, O at 2.08 Å", "atoms_with_most_spin": [{"atom": "O111", "spin": 0.79, "from_the_added_atom_angstrom": 4.7, "bonds": "Al at 2.13, Hf at 2.17, Hf at 2.26 Å"}, {"atom": "Cu113", "spin": 0.74}], "other_minima": [{"uncorrected_energy_over_this_in_hse06_ev": 0.81, "unpaired_electrons": 0, "carriers": "on or beside the defect"}], "unpaired_electrons_tried_in_either_method": [0, 2], "starts": {"HSE06": 2, "r²SCAN": 25}, "largest_force_ev_per_angstrom": 0.028, "relaxed_positions_of_atoms_that_moved_over_0.15_angstrom": {"Hf33": [11.21, 3.77, 3.73], "Hf41": [2.3, 3.0, 0.53], "O43": [0.77, 5.6, 5.3], "O57": [5.96, 2.74, 0.98], "O69": [10.66, 3.16, 5.55], "O72": [7.91, 4.67, 1.47], "O78": [8.32, 1.65, 3.74], "O81": [8.99, 2.18, 1.24], "O92": [1.71, 3.78, 6.98], "O96": [2.4, 3.54, 4.58], "O111": [3.97, 4.42, 1.05], "Cu113": [8.18, 3.25, 2.75]}}, {"charge": "+2", "unpaired_electrons": 1, "carriers": "on or beside the defect", "lowest_of_the_charges_tried_at_fermi_levels": "above 0.06 eV and below 1.89 eV", "formation_energy_in_r2scan_ev": -1.69, "correction_included_in_hse06_ev": 0.84, "bonds_of_the_added_Cu": "O at 1.90, O at 1.91, O at 2.06, O at 2.08 Å", "atoms_with_most_spin": [{"atom": "Cu113", "spin": 0.74}], "unpaired_electrons_tried_in_either_method": [1], "starts": {"HSE06": 2, "r²SCAN": 18}, "largest_force_ev_per_angstrom": 0.036, "relaxed_positions_of_atoms_that_moved_over_0.15_angstrom": {"Al22": [3.41, 4.14, 2.96], "Hf33": [11.22, 3.77, 3.71], "O43": [0.77, 5.59, 5.29], "O46": [5.48, 7.13, 4.91], "O50": [2.62, 7.36, 5.64], "O51": [5.77, 4.77, 9.43], "O69": [10.68, 3.15, 5.54], "O72": [7.89, 4.66, 1.47], "O78": [8.32, 1.65, 3.74], "O81": [9.01, 2.17, 1.23], "O92": [1.71, 3.77, 6.97], "O96": [2.41, 3.55, 4.55], "O111": [3.98, 4.35, 1.05], "Cu113": [8.14, 3.25, 2.75]}}, {"charge": "+1", "unpaired_electrons": 0, "carriers": "on or beside the defect", "lowest_of_the_charges_tried_at_fermi_levels": "above 1.89 eV and below 4.62 eV", "formation_energy_in_r2scan_ev": -0.58, "correction_included_in_hse06_ev": 0.28, "bonds_of_the_added_Cu": "O at 1.95, O at 2.07, O at 2.22 Å", "other_minima": [{"uncorrected_energy_over_this_in_hse06_ev": 0.33, "unpaired_electrons": 0}], "unpaired_electrons_tried_in_either_method": [0, 2], "starts": {"HSE06": 2, "r²SCAN": 18}, "largest_force_ev_per_angstrom": 0.015, "relaxed_positions_of_atoms_that_moved_over_0.15_angstrom": {"Al18": [8.57, 11.78, 2.38], "Al22": [3.43, 4.17, 2.95], "Hf33": [11.23, 3.79, 3.71], "O43": [0.84, 5.58, 5.34], "O50": [2.7, 7.33, 5.68], "O69": [10.69, 3.16, 5.54], "O72": [7.89, 4.67, 1.46], "O78": [8.33, 1.56, 3.73], "O81": [9.01, 2.13, 1.02], "O83": [8.6, 9.58, 3.83], "O86": [5.26, 3.86, 3.26], "O92": [1.72, 3.75, 6.98], "O96": [2.43, 3.55, 4.55], "O104": [1.72, 4.45, 2.26], "O111": [3.98, 4.38, 1.05], "Cu113": [7.99, 3.35, 3.05]}}, {"charge": "0", "unpaired_electrons": 1, "carriers": "on or beside the defect", "formation_energy_in_r2scan_ev": 3.15, "bonds_of_the_added_Cu": "O at 1.95, O at 2.10, O at 2.25 Å", "atoms_with_most_spin": [{"atom": "Hf33", "spin": 0.41, "from_the_added_atom_angstrom": 2.8, "bonds": "O at 2.02, O at 2.02, O at 2.07, O at 2.12, O at 2.38, O at 2.82 Å"}, {"atom": "Cu113", "spin": 0.2}], "unpaired_electrons_tried_in_either_method": [1], "starts": {"HSE06": 1, "r²SCAN": 19}, "largest_force_ev_per_angstrom": 0.032, "relaxed_positions_of_atoms_that_moved_over_0.15_angstrom": {"Al18": [8.55, 11.75, 2.34], "Al20": [8.43, 5.76, 4.94], "Al22": [3.4, 4.18, 2.98], "Hf33": [11.07, 3.75, 3.57], "O51": [5.8, 4.76, 9.45], "O59": [9.57, 5.1, 3.7], "O69": [10.66, 3.22, 5.48], "O72": [7.88, 4.68, 1.49], "O78": [8.3, 1.5, 3.69], "O81": [8.91, 2.03, 0.87], "O83": [8.57, 9.57, 3.83], "O95": [8.04, 6.85, 3.54], "O96": [2.47, 3.58, 4.54], "O104": [1.7, 4.43, 2.25], "O108": [9.91, 2.02, 9.0], "O111": [3.97, 4.37, 1.05], "Cu113": [8.35, 3.33, 3.03]}}, {"charge": "−1", "unpaired_electrons": 0, "carriers": "on or beside the defect", "lowest_of_the_charges_tried_at_fermi_levels": "above 4.62 eV", "formation_energy_in_r2scan_ev": 6.84, "correction_included_in_hse06_ev": -0.01, "bonds_of_the_added_Cu": "O at 1.92, Hf at 2.45, Al at 2.64 Å", "unpaired_electrons_tried_in_either_method": [0], "starts": {"HSE06": 2, "r²SCAN": 18}, "largest_force_ev_per_angstrom": 0.01, "relaxed_positions_of_atoms_that_moved_over_0.15_angstrom": {"Al5": [4.89, 7.87, 1.87], "Al6": [6.27, 3.71, 6.23], "Al11": [7.16, 8.16, 4.0], "Al12": [9.35, 3.76, 0.69], "Al13": [8.01, 1.1, 5.37], "Al14": [8.85, 5.96, 2.25], "Al18": [8.45, 11.62, 2.19], "Al20": [8.34, 5.88, 5.09], "Al22": [3.48, 4.26, 2.97], "Al28": [5.78, 5.64, 3.8], "Hf30": [9.31, 9.27, 5.9], "Hf33": [10.94, 4.01, 3.54], "Hf36": [3.01, 5.18, 5.88], "Hf40": [1.81, 2.05, 5.52], "O47": [9.11, 5.55, 6.67], "O49": [5.44, 0.86, 3.49], "O52": [7.29, 10.51, 6.11], "O55": [8.44, 1.48, 7.13], "O56": [5.53, 6.28, 2.02], "O58": [9.96, 11.16, 5.79], "O59": [9.7, 5.62, 3.9], "O61": [-0.03, 8.39, 4.66], "O69": [10.68, 3.35, 5.44], "O73": [0.69, 7.32, 2.17], "O76": [1.0, 1.87, 3.55], "O77": [6.88, 4.87, 5.07], "O78": [8.12, 1.15, 3.59], "O80": [6.41, 2.08, 5.58], "O81": [8.85, 1.94, 0.8], "O83": [8.53, 9.29, 3.82], "O84": [9.25, 7.15, 9.26], "O85": [6.9, 11.11, 1.48], "O86": [5.35, 3.93, 3.17], "O87": [10.27, 5.29, 1.29], "O92": [1.76, 3.76, 6.97], "O93": [3.91, 5.67, 4.08], "O95": [7.57, 6.55, 3.46], "O96": [2.68, 3.65, 4.57], "O99": [7.81, 7.79, 5.75], "O101": [8.96, 7.67, 1.44], "O102": [0.22, 3.2, 11.16], "O104": [1.77, 4.49, 2.3], "O108": [9.95, 2.01, 8.96], "O109": [1.42, 0.97, 7.26], "O111": [3.94, 4.35, 1.0], "Cu113": [8.8, 2.88, 3.11]}}]}